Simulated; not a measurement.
{"formula": "Zr4Zn2N", "space_group": "Fd-3m", "property": "relaxed structure and formation energy", "method": {"name": "r²SCAN", "program": "dft", "known_error": "On alloys and other crystals with few anions or none in our tests, it missed measured formation enthalpies by 0.05 eV per atom and volumes by 1.5% on average. Its competing phases and elements may have used any of our builds. Put on one zero, their energies agreed within 0.13 meV per atom in nine of ten, but about one magnetic run in fifty ended in another state."}, "notes": ["A learned potential took the relaxation's first steps, and DFT finished it. No distortion of lower symmetry was looked for, except any that an order of spins or orbitals brings, so the crystal may be unstable against one.", "The hull is built from a list of measured and predicted phases of these elements, in the same method. Most of those were relaxed by a learned potential and then loosely by DFT, which in a few left the potential's cell as it was.", "In our tests the cohesive energies of 22 transition metals missed by 0.4 eV per atom on average, and a compound carries its elements' errors in proportion.", "The states at the Fermi level are averaged over about 0.1 eV.", "A label such as Zr1 counts that element's sites, in the structure's order.", "The formation energy is relative to ω-Zr (lower in r²SCAN than its usual form), hcp Zn and N₂ molecules.", "Our list of phases has no other structure of this formula, so none was compared."], "structure": {"origin_choice": 2, "cell": {"a": 12.442}, "sites": [["Zr", "16c", 0, 0, 0], ["Zr", "48f", 0.4432, 0.125, 0.125], ["Zn", "32e", 0.2132, 0.2132, 0.2132], ["N", "16d", 0.5, 0.5, 0.5]], "relaxed_in": "r²SCAN", "before_relaxation": {"source": "a calculated one from the Alexandria database", "space_group": "Fd-3m", "origin_choice": 2, "cell": {"a": 12.507}, "sites": [["Zr", "16c", 0, 0, 0], ["Zr", "48f", 0.4429, 0.125, 0.125], ["Zn", "32e", 0.213, 0.213, 0.213], ["N", "16d", 0.5, 0.5, 0.5]]}}, "values": {"formation_energy_eV_per_atom": -0.786, "energy_above_hull_meV_per_atom": 28, "cohesive_energy_eV_per_atom": 5.14, "band_gap_eV": 0.0, "states_at_fermi_level_per_eV_per_atom": 0.73, "unenhanced_sommerfeld_coefficient_mJ_per_K2_per_mol_of_atoms": 1.72, "density_g_per_cm3": 7.03, "volume_Å3_per_atom": 17.2, "magnetic_order": "none", "dimensions_of_bonding": 3, "is_polar": false, "nearest_neighbours_Å": {"Zr–N": 2.31, "Zr–Zn": 2.73}, "neighbours": {"Zr1": "6 Zn at 2.73 Å and 6 Zr at 3.26 Å [icosahedron]", "Zr2": "2 N at 2.31 Å (144° apart), 4 Zn (2 at 2.86 and 2 at 3.26 Å) and 10 Zr (4 at 3.20, 2 at 3.26 and 4 at 3.33 Å)", "Zn": "9 Zr (3 at 2.73, 3 at 2.86 and 3 at 3.26 Å) and 3 Zn at 3.10 Å", "N": "6 Zr at 2.31 Å [NZr₆ octahedron]"}, "lowest_mixture_of_other_formulas": [{"formula": "Zr3ZnN", "space_group": "Cmcm", "share_of_atoms": 0.714, "formation_energy_eV_per_atom": -1.012, "structure_is_from": "the Materials Project"}, {"formula": "ZrZn", "space_group": "Pm-3m", "share_of_atoms": 0.286, "formation_energy_eV_per_atom": -0.322, "structure_is_from": "the Materials Project"}], "energy_above_that_mixture_meV_per_atom": 28}, "notes_on_the_results": {"notes": ["No lower state came from starting with parallel or opposed spins. The relaxation ended with a net 0.44 μB in its cell of 28 atoms, which counts as only a trace, so the final run had no spin."]}, "run_times": {"relaxation_and_ground_state": ["The learned potential PET-MAD, first guess at the structure, which DFT may not use (28 atoms): 17 s on 4 vCPUs (AMD EPYC).", "r²SCAN single point, 6 runs (28 atoms): from 14 s (4×4×4 k-mesh, light settings) to 83 s (4×4×4 k-mesh, spin-polarised, light settings) on 4 vCPUs (AMD EPYC), summing to 3.4 min.", "r²SCAN single point, 6 runs: from 10 s (28 atoms, 6×6×6 k-mesh) to 2.6 min (56 atoms, 32 k-points, spin-polarised, light settings) on 16 vCPUs (AMD EPYC), summing to 4.3 min.", "r²SCAN relaxation (28 atoms, 5×5×5 k-mesh, spin-polarised, 5 steps): 41 s on 16 vCPUs (AMD EPYC).", "r²SCAN single point with band energies (28 atoms, 5×5×5 k-mesh, bands at 32 k-points): 17 s on 16 vCPUs (AMD EPYC).", "Together these used 98 vCPU-minutes."]}}